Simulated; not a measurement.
{"film": "amorphous In–Sc oxide (In:Sc = 5:1)", "defect": "an oxygen vacancy", "series": "Oxygen vacancies in amorphous In–Sc oxide (In:Sc = 5:1), from site to site", "method": "Plane-wave PAW DFT in our DFT code, at the one k-point (¼, ¼, ¼) and at the film's own fixed lattice. r²SCAN found the structures, with the middle of a smooth cutoff at 330 eV in the searches and then at 540 eV. HSE06, DD-PBE0 and HISS are single points at those structures, at 510 eV. DD-PBE0 has 1/ε∞ = 0.246 of exact exchange, by the film's calculated ε∞, and HISS is a double range-separated hybrid. An even number of electrons was relaxed without spin, and then tested for a lower magnetic state in r²SCAN, but in the hybrids only at saddles with a narrow gap. \"HSE06, relaxed\" is no single point, but has each structure converged again in HSE06. At each charge DFT relaxed starting structures about the site, and for a full shell that stayed there a learned potential proposed more. The lowest form at the site was taken, which needn't be the lowest in the cell. Where hops were searched, it then settled, step by step, into any lower minimum that it reaches with its electrons kept, either over less than 0.2 eV or, if that minimum is no hop away, by a way no higher than its lowest hop. Values are for the settled form unless they say otherwise. A vacancy lies at that O site of the perfect film which is left over when all O are matched to those by the least movement, so it can move while trapped electrons stay on some of the same metals. An ionised one often settles at another site, and its main level then includes that move. Annealing, which wasn't done, would let an ionised one find lower sites and the glass close up further about it, and so raise its levels. Where no other start held two electrons, some moved metals or an O by 1 to 3 Å to make room for them, and how fast such a form arises is unknown. A formation energy has the Fermi level at the conduction edge, counts O from ½O₂ and H from ½H₂ at rest, and has Kumagai and Oba's correction for a charge's images. A level (q/q′) is the Fermi level at which those charges tie. Levels are counted from the same method's conduction edge in the perfect cell, with its atoms at rest, so a negative one is in the gap and a positive one in the band. That edge is at Γ, from a 2×2×2 mesh. Electrons that spread over more than a quarter of the atoms are the band's, and give no value. Atoms' shares and charges, lengths and harmonic wavenumbers are r²SCAN's. A free energy adds the ideal gas and three modes for each atom that comes or goes, and no other change in the film's vibrations or edges. To see whether the glass itself had relaxed, each full shell's form was undone, with any missing O put back in the best of up to 25 holes. A form one hop away wasn't, and may include such a gain. It's the end of one of the lowest few hops, and others may end lower. A metal counts as bonded to O and to H within 2.65 and 2.45 Å for In and 2.7 and 2.5 Å for Sc. A bond to O is broken or made if it passes that by 0.15 Å on both sides. Coordinates are in Å from the O, the vacant site, the H or the middle of two H.", "film's_making": "The film is modelled by 6 cubic and periodic cells of 150 atoms, with no surface and no hydrogen of their own. They're fully oxidised (In at +3, Sc at +3), so no cation dopes them, and they have no carriers. A learned potential cooled each from a melt, at 30 K/ps from 1,900 to 700 K, at no pressure. Its cations began mixed at random, and cells so small can't show whether they would separate. 2 more of this film's cells were dropped for beginning to crystallise. r²SCAN relaxed the cells to zero pressure, though a cube keeps a shear stress, mostly of 1 to 2 GPa, and aged them: it put a vacancy (neutral, and +2) or a proton at each O, or a hydride beside each metal atom, relaxed, undid that and relaxed again, and kept forms that were over 0.04 eV lower with no O–O or metal–metal bond. A wider search can still find lower ones. A sputtered or ALD film isn't made so, and its structure may differ.", "known_errors": "A random sample of defects was repeated, across some tens of amorphous oxides of In or Sn with various other cations. At the same structures, 34 r²SCAN levels differed in VASP by 0.03 eV, and 70 formation energies by 0.05 (root mean squares; 2 and 4% of the gap). From each method's conduction edge, 136 levels lay on average 0.53 eV higher in r²SCAN than in the RPA with G₀W₀'s edge, and 0.38 higher in HSE06 (20 and 14% of G₀W₀'s gap). DD-PBE0's and HISS's differed from the RPA's by 2 and 4% of it (root mean squares), though their gaps are 19 and 23% wider. None of those was a one-electron level, or that of a hydroxyl's own search. The following tests are of the same methods in amorphous In–Ga–Zn oxides, and not in this film. At 34 sites r²SCAN's search was repeated with twice the effort and another seed. Of their 60 forms, 49 kept their energy within 0.05 eV. Seven came out lower, by up to 0.4 eV (about 30% of r²SCAN's gap), and four higher, by up to 0.75. Forms in five compositions were relaxed again in cells eight times as large, in r²SCAN at the lower cutoff and with no new search. Some bare vacancies then gave their electrons to the band, and fell by 0.4 to 1.5 eV (30% of r²SCAN's gap or more), so the small cell can hold forms that a film wouldn't. They were all three neutral ones whose filled level lay within 0.3 eV of the conduction edge, three of 13 from there to 0.7, and seven of nine at +1 within 0.6, but none of 13 deeper forms. With electrons kept at the defect, 39 levels moved by 0.05 eV (root mean square; 4% of that gap), and 81 formation energies by 0.06, but 20 others, in which more than five atoms move over 0.5 Å, by 0.18 (15%). Where the ionised vacancy barely stays at its site, how far it settles depends on the search. ", "lab_check": "Nothing that this method gives for defects in this film has been checked against measurements. Against six measured amorphous oxides with Sn or Mg, HSE06's gaps were on average 31% too narrow, and HISS's and DD-PBE0's 12 and 15% off (root mean squares). What follows is of the same method in oxides of In, Ga and Zn alone. We found no measured thermodynamic level or formation energy of this defect in an amorphous film, so those and their trends with composition are unchecked. In crystalline ZnO, each method makes the vacancy deep, with no stable +1 charge, as is observed. Its filled level's depth there was 32% (1.0 eV) less than its absorption peak's energy in HSE06, which misses our bar of 0.8 eV, and 9 to 11% less in DD-PBE0 and HISS. With no bar set, 53 neutral vacancies' filled levels in amorphous InGaZnO₄ were compared with the mean optical depths of states in two sorts of transistor, which were put down to vacancies only by comparison with DFT. On average HSE06's were 17 and 31% too shallow, DD-PBE0's 36 and 13% too deep, and HISS's within 15%. HSE06's gap of amorphous InGaZnO₄ is 21% under measured ones, and DD-PBE0's and HISS's are 8 to 9% over.", "cell": {"atoms": "In50 Sc10 O90", "side_Å": 12.56, "film's_density_g/cm³": 6.45}, "site": "cell 5, site 82 (In2Sc2), an O that was chosen at random, apart from its cell's others", "that_O_in_the_perfect_film": {"its_metals_(and_how_many_O_each_has)": "Sc at 2.07 Å (6 O), Sc at 2.16 Å (6 O), In at 2.16 Å (6 O), In at 2.24 Å (6 O)", "Bader_charge_e": -1.33, "electron's_potential_energy_over_the_mean_at_O_eV": 0.42, "atoms_within_3.5_Å_xyz": "O 0.00 0.00 0.00; Sc 0.45 -0.64 -1.92; Sc -0.78 1.73 1.03; In -0.77 -1.50 1.35; In 2.22 0.12 0.30; O 1.35 1.85 1.22; O 2.04 -1.70 -0.79; O -1.47 0.33 2.32; O -0.70 0.95 -2.63; O -0.42 -2.92 -0.36; O 2.27 0.46 -1.93; O -2.71 -1.52 0.43; O -2.90 1.25 -0.21; O 0.77 -1.74 2.85; O -0.87 -1.80 -2.84"}, "cell's_gap_eV": {"r²SCAN": 1.55, "HSE06": 2.47, "DD-PBE0": 3.13, "HISS": 3.33, "HSE06, relaxed": 2.5}, "calculated_static_permittivity_in_the_correction": 18.0, "charges": [{"charge": "+2", "starting_structures": "28, of which 12 went to another place or bonding", "has_settled_at_another_O_site": {"its_metals_(and_how_many_O_each_has)": "In at 2.11 Å (6 O), In at 2.12 Å (6 O), Sc at 2.17 Å (7 O), Sc at 2.22 Å (6 O)", "Bader_charge_e": -1.32, "electron's_potential_energy_over_the_mean_at_O_eV": 0.55}, "from_the_chosen_site_Å": 2.77, "film's_change": {"furthest_move": "O by 2.51 Å", "move_over_0.5_Å": "2 O and 1 In", "bonds_broken": "5 In–O and 1 Sc–O", "bonds_made": "3 In–O and 1 Sc–O"}, "atoms_within_3.5_Å_xyz": "O 0.90 -1.43 -1.10; O 0.31 1.91 -1.06; In 0.20 1.94 1.08; Sc -1.63 0.99 -1.31; Sc 1.66 0.37 -1.77; O -1.84 1.53 0.71; In -0.65 -2.52 -0.18; O -2.31 -1.22 0.28; O 1.50 0.82 2.15; O -0.26 0.09 -2.92; O 2.99 0.94 -0.37; In -2.71 0.17 2.09", "formation_energy_eV": {"r²SCAN": 1.94, "HSE06": 2.02, "DD-PBE0": 2.63, "HISS": 3.02, "HSE06, relaxed": 2.04}, "of_which_the_images'_correction_in_r²SCAN_eV": 0.34, "formation_energy_at_the_chosen_site,_before_it_settles_eV": {"r²SCAN": 2.09, "HSE06": 2.19, "DD-PBE0": 2.79, "HISS": 3.19, "HSE06, relaxed": 2.2}, "to_add_for_a_free_energy_eV": {"for its O, against 0.2 bar of O₂": {"100 °C": -0.39}}}, {"charge": "+1", "starting_structures": "1, of which 1 gave electrons to the conduction band", "no_form": "r²SCAN found none here, and the hybrids weren't tried."}, {"charge": "0", "starting_structures": "53, of which 46 gave electrons to the conduction band and 7 went to another place or bonding", "no_form": "r²SCAN found none here, and the hybrids weren't tried."}], "level_(+2/0)_from_the_conduction_edge_eV": "None was found: in r²SCAN no starting structure held further electrons at the defect while that stayed at its site, so there it's a shallow donor.", "notes": ["At charge +2, a plain relaxation, as the O left it, took the vacancy to another site, and lower than its form at the chosen site settled, so it settled from there instead."], "note_on_the_runs": "A run of rough relaxations has up to four, with the time of all and the steps of the longest.", "run_times": ["rough r²SCAN relaxations of a search, in our DFT code, 33 runs (149 to 150 atoms): 55 to 2,141 s each on 4 vCPUs (AMD EPYC, Intel Xeon).", "relaxations with a learned potential, and not DFT (149 atoms): 7 s on one shared H100.", "r²SCAN relaxation and single point, in our DFT code, 3 runs (149 to 150 atoms): 196 to 874 s each on 8 vCPUs (AMD EPYC, Intel Xeon).", "single points in HSE06, DD-PBE0, HISS, with the search for lower states, in our DFT code, 3 runs (149 to 150 atoms): 681 to 1,344 s each on 16 vCPUs (AMD EPYC, Intel Xeon).", "HSE06 relaxation and single point, in our DFT code, 3 runs (149 to 150 atoms): 385 to 812 s each on 16 vCPUs (AMD EPYC, Intel Xeon).", "the molecule O₂ in each method, in our DFT code (2 atoms): 246 s on 8 vCPUs (AMD EPYC).", "r²SCAN force constants by finite differences, in our DFT code (150 atoms): 271 s on 8 vCPUs (Intel Xeon).", "single points in r²SCAN, HSE06, DD-PBE0, HISS, with the search for lower states, in our DFT code (150 atoms): 1,835 s on 32 vCPUs (AMD EPYC).", "single points in HSE06, with the search for lower states, in our DFT code (150 atoms): 34 s on one H100."]}